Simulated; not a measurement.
{"property": "migration barrier of a dopant or an impurity", "host": "Au", "host_structure": "fcc", "guest": "B", "defect": "interstitial B", "definition": "The highest point of the lowest path that was found on which the guest can travel without end in at least one direction, counted from the defect's lowest form (a form is a relaxed local minimum). As for diffusion in equilibrium, the path needn't pass through that form, though a guest that starts there has to get out of it first. The guest may take a host atom's site while that atom stays beside it (within 3.3 Å for the lowest form, unless the path has a lower one, and about 4.7 Å on the way). It leaves out the energy to form the defect, and any trapping at others.", "method": "Plane-wave PAW DFT in our DFT code, on the host's r²SCAN lattice, with the supercell fixed and all atoms free. Forms were relaxed from many starts and joined by climbing-image elastic bands, in r²SCAN at 420 eV, in 108 sites with 2×2×2 k-points. In all it took 10 relaxations and 8 bands in r²SCAN. r²SCAN's barrier is from single points on the deciding structures, at 520 eV with 4×4×4 k-points. It has no spin polarisation. There is no zero-point, thermal, spin–orbit or added dispersion term.", "known_errors": "r²SCAN missed 13 measured barriers of H, C, N and O in elemental metals by 0.18 eV on average (at worst 0.60 too high). No compound was checked. The search can miss a lower form or path. A second one, with other random starts and twice the effort, moved 3 of 97 barriers by over 0.1 eV. VASP, on the same structures, came within 0.02 eV of 18 r²SCAN barriers of closed-shell defects in hosts with a gap, on average, and 0.11 at worst.", "migration_barrier_eV": {"r2SCAN": 0.61}, "r2SCAN_barrier_is_for_travel": "in all three dimensions", "directions": {"about": "These are r²SCAN's as relaxed, and those by extent count from form A. Directions and planes are in the conventional cell, and stand for their equivalents, which together may span more dimensions than one path does. All but the lowest had a lighter search, and so are upper bounds.", "r2SCAN_barriers_by_extent_of_travel_eV": {"in all three dimensions": 0.52}}, "path": {"about": "Structures and energies here are r²SCAN's as relaxed, before the final single points, and energies count from form A. A letter stands for all of a form's copies by symmetry, and a hop may be taken either way. Up to five of the lowest forms are listed, with those on the path. Other atoms than those named may lie well off their sites.", "forms": {"A": {"r2SCAN_energy_eV": 0.0, "is": "B between the sites. Nearest to the guest are 6 Au at 2.17 to 2.18 Å."}, "B": {"r2SCAN_energy_eV": 0.42, "is": "B between the sites. Nearest to the guest are 4 Au at 2.05 Å."}}, "hops": [{"hop": 1, "between": ["A", "B"], "largest_moves": "B by 1.8 Å", "r2SCAN_energies_along_it_eV": [0.0, 0.09, 0.36, 0.52, 0.5, 0.42], "is_the_highest": true}], "a_sequence_of_hops_that_repeats": [1, 1], "at_the_highest_saddle": "Nearest to the guest are 3 Au at 2.05 Å and 1 Au at 2.29 Å."}, "r2SCAN_as_relaxed_by_sites_in_the_supercell_eV": {"108": 0.52}, "structures": {"about": "The cells are the host's r²SCAN ones. The atoms are those within 4.5 Å of the guest, in Å from it, as r²SCAN relaxed them. The saddle needn't lie beside the lowest form.", "space_group": "Fm-3m (225)", "conventional_cell_ang": [[4.125, 0.0, 0.0], [0.0, 4.125, 0.0], [0.0, 0.0, 4.125]], "supercell_ang": [[0.0, 0.0, 12.374], [12.374, 0.0, 0.0], [0.0, 12.374, 0.0]], "lowest_form": ["B 0.00 0.00 0.00", "Au 2.17 -0.01 0.00", "Au -0.01 -0.01 -2.17", "Au 0.00 -0.01 2.17", "Au -2.18 -0.01 0.00", "Au -0.01 2.18 0.00", "Au 0.00 -2.18 0.00", "Au 2.07 2.07 -2.08", "Au 2.07 2.07 2.08", "Au -2.08 2.07 -2.08", "Au 2.07 -2.08 -2.08", "Au -2.08 2.07 2.08", "Au 2.08 -2.08 2.08", "Au -2.08 -2.08 -2.08", "Au -2.08 -2.08 2.08"], "highest_saddle": ["B 0.00 0.00 0.00", "Au -0.79 1.72 0.79", "Au -0.78 -0.79 -1.72", "Au 1.72 -0.79 0.79", "Au 1.32 1.32 -1.32", "Au -2.66 -0.59 0.59", "Au -0.58 -0.59 2.66", "Au -0.58 -2.67 0.59", "Au -2.71 1.46 -1.46", "Au 1.46 1.46 2.71", "Au 1.46 -2.72 -1.46", "Au -0.65 3.52 -1.44", "Au -0.65 1.44 -3.52", "Au 1.45 3.52 0.65", "Au 3.53 1.44 0.65", "Au 1.45 -0.65 -3.52", "Au 3.53 -0.65 -1.44", "Au -2.75 1.48 2.75", "Au -2.75 -2.75 -1.48", "Au 1.48 -2.75 2.75"]}, "warnings_in_any_run_including_those_set_aside": {"cutoff_below_recommended": "The cutoff of 420 eV is below the recommended 500 eV.", "neb_end_point": "The last end point is at least 0.409 eV higher than another geometry on the same side of the energy maximum, so the barrier from this end point is underestimated."}, "run_times": ["a stretch of the search, which is many r²SCAN relaxations and elastic bands, in our DFT code (109 atoms): 5,729 s on 32 vCPUs (AMD EPYC).", "r²SCAN single point, at the higher cutoff and on the finer mesh, in our DFT code, 2 runs (109 atoms): 480 to 519 s each on 16 vCPUs (AMD EPYC)."]}